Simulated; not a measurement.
{"formula": "VO2F", "space_group": "Cc", "property": "relaxed structure and formation energy", "method": {"name": "r²SCAN", "program": "dft", "known_error": "On oxides and halides in our tests, it missed measured formation enthalpies by 0.07 eV per atom and volumes by 1% on average. Its competing phases and elements may have used any of our builds. Put on one zero, their energies agreed within 0.13 meV per atom in nine of ten, but about one magnetic run in fifty ended in another state."}, "notes": ["DFT took every step of the relaxation. No distortion of lower symmetry was looked for, except any that an order of spins or orbitals brings, so the crystal may be unstable against one.", "The hull is built from a list of measured and predicted phases of these elements, in the same method. Most of those were relaxed by a learned potential and then loosely by DFT, which in a few left the potential's cell as it was.", "In our tests the cohesive energies of 22 transition metals missed by 0.4 eV per atom on average, and a compound carries its elements' errors in proportion.", "A label such as O1 counts that element's sites, in the structure's order.", "The formation energy is relative to bcc V, O₂ molecules and F₂ molecules.", "The relaxed crystal is itself among the listed phases, one from the Materials Project.", "The gap in r²SCAN is typically 20 to 30% too narrow, by our tests."], "caution": "Some of these results are doubtful; see the notes after them.", "values": {"formation_energy_eV_per_atom": -2.639, "energy_above_hull_meV_per_atom": 4, "cohesive_energy_eV_per_atom": 5.45, "band_gap_eV": 1.82, "gap_is_direct": false, "least_direct_gap_eV": 1.84, "density_g_per_cm3": 3.47, "volume_Å3_per_atom": 12.19, "magnetic_order": "none", "dimensions_of_bonding": 3, "is_polar": true, "nearest_neighbours_Å": {"V–O": 1.6, "V–F": 1.93}, "neighbours": {"V": "4 O (3 at 1.60 to 1.82 and 1 at 2.29 Å) and 2 F at 1.93 and 2.02 Å [VO₄F₂ octahedron, uneven bonds, angles 76 to 104°]", "O1": "2 V at 1.71 and 1.82 Å (160° apart)", "O2": "2 V at 1.60 and 2.29 Å (154° apart)", "F": "2 V at 1.93 and 2.02 Å (139° apart)"}, "shortest_distances_of_other_pairs_Å": {"V–V": 3.48}, "lowest_mixture_of_other_formulas": [{"formula": "V2O3F4", "space_group": "C2/c", "share_of_atoms": 0.562, "formation_energy_eV_per_atom": -2.771, "structure_is_from": "our own calculations"}, {"formula": "V2O5", "space_group": "P4/n", "share_of_atoms": 0.438, "formation_energy_eV_per_atom": -2.478, "structure_is_from": "our own calculations"}], "energy_above_that_mixture_meV_per_atom": 4}, "structure": {"cell": {"a": 8.98, "b": 4.993, "c": 5.162, "beta": 122.59}, "sites": [["V", "4a", 0, 0.2336, 0], ["O", "4a", -0.0011, 0.0371, 0.7016], ["O", "4a", 0.2006, 0.3321, 0.1955], ["F", "4a", 0.4137, 0.0355, 0.6915]], "relaxed_in": "r²SCAN", "before_relaxation": {"source": "a calculated one from the Materials Project", "space_group": "Cc", "cell": {"a": 8.857, "b": 4.973, "c": 5.173, "beta": 122.95}, "sites": [["V", "4a", 0, 0.234, 0], ["O", "4a", 0.0065, 0.0417, 0.7076], ["O", "4a", 0.2059, 0.3425, 0.202], ["F", "4a", 0.4111, 0.0403, 0.696]]}}, "notes_on_the_results": {"notes": ["Through its 4 O and 2 F, V shares corners with 6 V (V–O/F–V 139 to 160°).", "The strongest bonds, judged by their lengths, form a three-dimensional network, which would be layers without the V–O bonds of 2.29 Å or more.", "Started from a learned potential's guess instead, DFT relaxes the crystal into another form, which isn't clearly lower.", "The V₂O₅ in the mixture lies 12 meV per atom below a measured form, which is in space group Pmmn (COD 2020756).", "Another structure of this formula, one from the Materials Project in space group Pnma, lies 6 meV per atom above the crystal.", "No moments survive from a start with parallel spins.", "The band gap is indirect, from a point near k = (0, 0.2, 0) to Γ. At their nearest, the two edges' k-points lie 0.25 Å⁻¹ apart. The least direct gap lies at Γ. Here k is in the reciprocal axes of the conventional cell."]}, "run_times": {"relaxation_and_ground_state": ["The learned potential PET-OMat, first guess at the structure, which DFT may not use (8 atoms): 11 s on 4 vCPUs (Intel Xeon).", "r²SCAN single point, 4 runs (8 atoms): from 11 s (96 k-points, spin-polarised) to 15 s (384 k-points) on 4 vCPUs (AMD EPYC), summing to 53 s.", "r²SCAN relaxation, 3 runs (8 atoms): from 6 s (4×4×4 k-mesh, 6 steps) to 13 s (120 k-points, 7 steps) on 4 vCPUs (AMD EPYC), summing to 32 s.", "r²SCAN single point with band energies, 2 runs (8 atoms, 120 k-points): 7 s (bands at 19 k-points) and 14 s (bands at 186 k-points) on 4 vCPUs (AMD EPYC).", "Together these used 7.8 vCPU-minutes."]}}